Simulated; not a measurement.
{"formula": "MgInAlS4", "space_group": "Imma", "property": "refractive index and optical absorption", "method": {"name": "r²SCAN by independent particles, moved to HSE06's gap, without excitons, local fields, phonons or spin–orbit coupling", "program": "dft", "known_error": "In our tests on 54 crystals with direct gaps over 1.2 eV, it missed the refractive index measured below the gap by 3% on average, while Abbe numbers were about a quarter too high, and absorption near the edge was often only half the measured."}, "notes": ["The onsets share the error of HSE06's gap. In our tests on 150 semiconductors to which it gave 1 to 4 eV, HSE06 missed the measured gap by 0.3 eV on average, and was up to about 1 eV too narrow in ionic ones.", "The remaining notes are on the crystal's structure and ground state.", "The gap in r²SCAN is typically 20 to 30% too narrow, by our tests."], "structure": {"cell": {"a": 7.347, "b": 7.442, "c": 10.423}, "sites": [["Mg", "4c", 0.25, 0.25, 0.25], ["In", "4a", 0, 0, 0], ["Al", "4e", 0, 0.25, 0.6333], ["S", "8h", 0, 0.0076, 0.2493], ["S", "8i", 0.249, 0.25, 0.4969]], "relaxed_in": "r²SCAN", "starting_structure": "a calculated one from the Alexandria database"}, "values": {"refractive_index_at_long_wavelengths": 2.36, "electronic_permittivity": 5.56, "refractive_index_at_589_nm": 2.48, "refractive_index_at_589_nm_by_polarisation": {"along a": 2.49, "along b": 2.46, "along c": 2.49}, "birefringence_at_long_wavelengths": 0.018, "birefringence_at_589_nm": 0.032, "abbe_number": null, "onset_of_direct_absorption_at_1_per_μm_eV": 2.66, "onset_above_band_gap_eV": 0.59, "onset_of_direct_absorption_at_10_per_μm_eV": 4.07, "direct_absorption_at_589_nm_per_μm": 0, "efficiency_of_an_ideal_solar_cell_0.5_μm_thick_by_direct_absorption_percent": 8.2}, "ground_state": {"method": "r²SCAN", "program": "dft", "energy_above_hull_meV_per_atom": 34, "magnetic_order": "none"}, "notes_on_the_results": {"notes": ["Every transition is moved up by 0.52 eV, which makes the least direct gap 2.07 eV, as in HSE06. That is also its band gap.", "The transition across r²SCAN's least direct gap, at Γ, is forbidden or nearly so: its Kane energy 2|p|²/m is under 0.01 eV. The first transition at that point whose mean Kane energy is 1 eV or more lies 0.56 eV higher.", "Direct absorption that is under 1 per μm, but can still matter in a thick piece, begins at the least direct gap of 2.07 eV.", "Some polarisation reaches 1 per μm at 2.47 eV, and at 2.78 eV all of them do, a spread of 0.31 eV. By axis, it is first reached at 2.47 eV along a, 2.78 eV along b and 2.65 eV along c.", "Up to 9 eV, the mean ε₂, smoothed by 0.1 eV, has a peak of 11 at 7.4 eV.", "The mean index rises by 0.1156 from 656 to 486 nm, for an Abbe number of 12.8, which doesn't count, since the crystal absorbs at or near those wavelengths.", "Sunlight (AM1.5G) offers 13.1 mA/cm² above the band gap of 2.07 eV, of which a film 500 nm thick on a mirror, with no reflection at its front, absorbs 5.1. With only the radiative loss of a perfect absorber with that gap, a film's efficiency would be 8.2%."]}, "run_times": {"this_property": ["HSE06 single point with band energies (14 atoms, 3×3×3 k-mesh, bands at 6 k-points): 11 s on 16 vCPUs (AMD EPYC).", "r²SCAN single point with independent-particle optics (14 atoms, 4×4×4 k-mesh, 105 bands, k·p interpolation between the k-points): 59 s on 4 vCPUs (AMD EPYC).", "r²SCAN single point with independent-particle optics (14 atoms, 4×4×4 k-mesh, 1 k-point for the optics, 23 empty bands): 15 s on 4 vCPUs (AMD EPYC).", "Together these used 7.9 vCPU-minutes."]}}